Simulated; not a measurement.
{"formula": "SmNiSb", "space_group": "F-43m", "property": "refractive index and optical absorption", "method": {"name": "r²SCAN by independent particles, moved to HSE06's gap, without excitons, local fields, phonons or spin–orbit coupling", "program": "our DFT code", "known_error": "We have no test with 4f electrons held in the core, and in our tests on 54 other crystals with direct gaps over 1.2 eV, it missed the refractive index measured below the gap by 3% on average."}, "notes": ["The 4f electrons of Sm are held in the core, so every transition from or to them is missing, and the real crystal can absorb light below these onsets.", "The onsets share the error of HSE06's gap. In our tests on eight compounds of Cr, Fe, Co or Ni without moments, HSE06's gap was always wider than the measured one, by 0.5 to 2.3 eV, about as much as it lay above plain r²SCAN's.", "Coordinates of k are in the reciprocal axes of the conventional cell.", "The remaining notes are on the crystal's structure and ground state.", "Sm is calculated as trivalent, with its 4f electrons held in the core, so their moment and levels are left out. Its PAW file is pslibrary's, regenerated with an added f projector that was set by agreement with VASP.", "Sm's empty 4f level may really lie below the conduction band, and narrow the gap.", "The ground state's values with spin–orbit coupling are our DFT code's without it, plus the changes that VASP finds in r²SCAN, since our DFT code can't add it with our PAW files that hold 4f electrons in the core."], "caution": "Some of these results are doubtful; see the notes after them.", "structure": {"cell": {"a": 6.416}, "sites": [["Sm", "4a", 0, 0, 0], ["Ni", "4c", 0.25, 0.25, 0.25], ["Sb", "4b", 0.5, 0.5, 0.5]], "relaxed_in": "r²SCAN", "starting_structure": "a calculated one from the Alexandria database"}, "values": {"refractive_index_at_long_wavelengths": 4.06, "electronic_permittivity": 16.5, "refractive_index_at_589_nm": 4.31, "abbe_number": null, "onset_of_direct_absorption_at_1_per_μm_eV": 1.53, "onset_above_band_gap_eV": 1.02, "onset_of_direct_absorption_at_10_per_μm_eV": 1.57, "direct_absorption_at_589_nm_per_μm": 46, "efficiency_of_an_ideal_solar_cell_0.5_μm_thick_by_direct_absorption_percent": 5.9}, "ground_state": {"method": "r²SCAN", "program": "our DFT code", "energy_above_hull_meV_per_atom": 0, "magnetic_order_without_4f_moments": "none"}, "notes_on_the_results": {"notes": ["Every transition is moved up by 0.21 eV, which makes the least direct gap 1.53 eV, as in HSE06. The band gap in HSE06 is 0.51 eV, and without phonons nothing is absorbed between the two.", "The transition across r²SCAN's least direct gap, at a point near k = (0.17, 0.06, 0), is allowed: its Kane energy 2|p|²/m is 1.75 eV, as a mean over polarisations. Another strong transition lies only 0.12 eV higher, and isn't counted.", "Up to 9 eV, the mean ε₂, smoothed by 0.1 eV, has peaks of 21 at 1.8 eV, 15 at 4.2 eV and 15 at 5.1 eV.", "Light of 589 nm lies above the direct gap, so the index there is the real part of a complex one, which we haven't tested and which can change fast with the wavelength. The index doesn't rise from 656 nm to 486, where it is 4.78 and 3.73, so it has no Abbe number.", "Sunlight (AM1.5G) offers 66.5 mA/cm² above the band gap of 0.51 eV, of which a film 500 nm thick on a mirror, with no reflection at its front, absorbs 27.8 by direct transitions. With only the radiative loss of a perfect absorber with that gap, a film's efficiency would be 5.9%. With so indirect a gap a real film also absorbs with a phonon's help, as silicon does, and could be far more efficient.", "Spin–orbit coupling, which is left out, narrows the least direct gap by an estimated 0.10 eV, and may move the onsets by as much.", "The remaining notes are on the crystal's structure and ground state.", "Learned potentials relaxed some other structures of this formula and put them higher, and DFT didn't calculate them, so one may still be lower.", "Without spin–orbit coupling, a narrow gap in r²SCAN of a compound of Sb, Te, Hg or Tl can be too wide as well as too narrow."]}, "run_times": {"this_property": ["Our DFT code, HSE06 single point with band energies (3 atoms, 6×6×6 k-mesh, bands at 1 k-point): 20 s on 16 vCPUs (Intel Xeon).", "Our DFT code, r²SCAN single point with independent-particle optics (3 atoms, 8×8×8 k-mesh, 46 bands, k·p interpolation between the k-points): 29 s on 4 vCPUs (Intel Xeon).", "Our DFT code, r²SCAN single point with independent-particle optics (3 atoms, 8×8×8 k-mesh, 1 k-point for the optics, 16 empty bands): 11 s on 4 vCPUs (Intel Xeon).", "Together these used 8.0 vCPU-minutes."]}}